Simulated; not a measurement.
{"material": "amorphous SiO₂/largely crystalline HfO₂ with an oxide layer of 75% Sc and 25% Al", "family": "dipole layers between amorphous silica and largely crystalline hafnia", "design": {"dopant": "Sc", "codopant": "Al", "share": 25}, "added_cations_1e14_per_cm2": {"Al": 1.81, "Sc": 5.44}, "method": "Learned potentials made this structure. NEP89 quenched the two films, and PET-MAD relaxed them, and then, with every mass set to 25 u, melted the middle of the stack at 5000 K, held it at 3200 K for 4.5 ps, cooled it to 1400 K in 9 ps and then to 100 K, and relaxed it. r²SCAN at 500 eV (PAW, Γ point, dipole correction) then relaxed it for up to 12 steps, towards 0.12 eV/Å. Atoms tagged 0 stayed where the potentials put them, and those tagged 2 moved as one body. The undoped stacks' and crystalline oxides' values were calculated beforehand in the DFT code, with the same PAW files. A threshold shift is the vacuum step of a blank, which is the same stack with a layer of HfO₂, less this stack's.", "check_against_measurements": "This method missed its check: for six elements, differences between mean shifts were 0.32 V off, where 0.25 was allowed and predicting no change gives 0.44. That supports a large change's direction, and not its size. The other quantities are unchecked. Measured with Al alone, in other stacks: +40 mV for each 10¹⁴/cm² (Suarez-Segovia et al., IEEE Electron Device Letters), and +0.12 V for 0.56 nm of its oxide (Zheng et al., IEEE Transactions on Electron Devices, 2022). Measured with Sc alone, in other stacks: −0.05 V for a whole film of its oxide, with fixed charge taken out (Adachi et al., ECS Transactions 11(4), 157, 2007).", "limits": "There is no silicon channel, gate metal or fixed charge, and the layer was put at the interface by hand. The potentials have no explicit long-range electrostatics. PET-MAD's energies favour large dipoles more than r²SCAN's do, so it probably exaggerates differences between layers. The slab's free faces can set its gap. The melt's height is fixed by an assumed volume for each oxide, which the added thickness mostly repeats.", "note": "This is one small glass. Its step scatters from glass to glass by 0.6 to 1.2 V, depending on the layer, so only the mean of many is a prediction. A state's shares are as the DFT code divides it among the atoms, and another division would give other shares.", "zero_of_the_shifts": "The blank only adds HfO₂ to HfO₂, which should shift nothing, yet its vacuum step lies 0.26 ± 0.05 V from that of the stack with no layer, for an unknown cause. So the zero of these shifts is unsure by about that much, and those from the blank were mostly more negative than the measured ones. This layer's mean shift is negative from the blank and positive from the stack with no layer, so the calculation doesn't show which way it moves a threshold.", "threshold_shift_of_all_cells_V": {"mean": -0.063, "standard_error": 0.067, "cells": 127, "mean_from_the_stack_with_no_layer": 0.198}, "r2SCAN": {"vacuum_step_hafnia_less_silica_eV": -3.073, "slab_gap_eV": 3.067, "highest_filled_state_shares": {"O": 0.95, "Si": 0.03, "Hf": 0.0, "Sc": 0.01, "Al": 0.0}, "lowest_empty_state_shares": {"O": 0.39, "Si": 0.0, "Hf": 0.6, "Sc": 0.0, "Al": 0.0}, "threshold_shift_V": 1.707, "largest_force_left_eV_per_angstrom": 0.106, "dopants": {"Al": {"effective_coordination_number": 3.81, "oxygen_bond_angstrom": 1.751, "share_of_its_oxygens_on_Si": 0.62, "share_of_its_oxygens_on_Hf": 0.38}, "Sc": {"effective_coordination_number": 4.47, "oxygen_bond_angstrom": 2.056, "share_of_its_oxygens_on_Si": 0.41, "share_of_its_oxygens_on_Hf": 0.55}}, "Si_O_Si_bridges": 40, "oxygens_on_one_Si": 16, "O_O_bonds": 0}, "structure_from_the_learned_potentials": {"cell_angstrom": [10.5, 10.5, 29.0], "elements": "O O O O O Si Si O Si Si Si Si O O O O O O Si O O O Si O Si Si O Si Si O O O O O O Si O O O O Si O O O O Si Si Si O O O Si Si Si O O O O O O O Si O O O Si O O Si Si O O Hf O O O Hf Hf O O O O Hf O O Hf O O Hf O Hf O O O Hf O O O O O Hf Hf O O O O O O O Hf O O O O O O O Hf Hf Hf Hf O O O O O Hf O O Hf Hf O O Hf Hf O O Hf Hf O Hf Hf O O Sc O O Sc Al Sc O O Sc O O Sc O O O Sc Al O O O", "tags": "00011101110100101100001110110011101000110001010010101100001001111000111112211211212111211122221112222112222221121112112221112222221211211211122111111111111111111111", "positions_angstrom": [[0.65, 7.372, 8.774], [7.923, 1.244, 9.002], [8.606, 9.774, 5.989], [5.182, 3.566, 13.329], [2.698, 9.392, 10.972], [8.158, 6.385, 10.039], [7.054, 9.508, 6.432], [7.394, 6.096, 11.423], [8.271, 2.79, 9.34], [5.313, 8.759, 13.334], [3.577, 5.791, 7.364], [2.61, 8.078, 11.972], [9.646, 9.429, 8.297], [1.666, 3.479, 5.437], [8.894, 7.819, 10.267], [0.365, 2.667, 7.536], [2.245, 0.433, 13.947], [2.521, 6.788, 11.013], [6.63, 6.561, 7.167], [2.725, 1.775, 7.059], [2.504, 6.864, 6.765], [7.392, 6.573, 8.612], [2.63, 1.317, 12.67], [1.514, 1.127, 11.514], [8.472, 2.111, 15.372], [6.426, 0.661, 8.74], [5.566, 0.601, 10.076], [10.195, 4.211, 10.663], [10.016, 9.482, 6.729], [9.395, 3.806, 5.665], [9.781, 2.802, 9.972], [9.4, 5.358, 9.852], [5.928, 9.616, 12.123], [0.58, 0.2, 6.546], [6.357, 7.721, 13.921], [1.262, 1.297, 7.549], [8.175, 3.65, 7.978], [7.003, 2.709, 5.738], [7.289, 3.448, 10.417], [3.747, 4.488, 11.24], [0.353, 3.848, 6.389], [1.536, 0.612, 8.977], [5.041, 6.431, 7.456], [6.744, 1.581, 12.357], [3.737, 4.37, 6.619], [3.26, 5.091, 15.387], [5.783, 1.675, 6.048], [3.136, 2.977, 6.054], [9.723, 4.159, 12.218], [4.432, 2.27, 5.32], [0.119, 8.295, 16.351], [7.929, 3.869, 6.391], [2.623, 5.322, 10.378], [1.524, 10.418, 10.446], [6.676, 9.743, 8.005], [6.801, 7.912, 6.262], [5.627, 1.62, 7.682], [6.175, 0.134, 5.606], [2.673, 6.517, 15.861], [0.434, 5.36, 7.006], [0.163, 8.031, 6.312], [10.122, 8.462, 9.48], [0.249, 9.45, 10.579], [8.085, 0.517, 15.446], [3.967, 8.039, 12.843], [0.928, 6.899, 7.218], [2.892, 5.455, 8.796], [7.207, 5.324, 6.28], [5.641, 0.658, 11.692], [3.718, 4.019, 12.79], [1.275, 4.467, 10.572], [4.61, 8.887, 18.646], [1.488, 0.22, 19.528], [1.542, 0.194, 21.667], [10.286, 8.299, 23.677], [8.45, 7.038, 18.117], [6.523, 7.979, 18.253], [3.289, 1.611, 22.15], [1.425, 8.006, 13.071], [6.74, 1.507, 20.035], [6.791, 0.241, 23.621], [0.22, 5.35, 14.622], [10.287, 6.859, 22.153], [4.789, 4.732, 15.819], [7.008, 4.322, 19.183], [8.52, 5.623, 19.55], [5.038, 7.974, 21.863], [1.371, 6.602, 18.039], [0.674, 7.227, 14.721], [6.755, 8.95, 16.522], [5.039, 9.447, 23.252], [8.55, 5.445, 21.667], [3.288, 0.241, 23.623], [8.535, 7.971, 21.865], [3.12, 7.746, 17.568], [4.01, 1.292, 16.035], [10.271, 6.711, 20.06], [6.785, 8.3, 23.68], [5.038, 2.725, 21.86], [6.79, 5.49, 23.622], [5.039, 4.196, 23.25], [1.37, 5.32, 19.513], [8.774, 2.547, 13.858], [10.291, 5.49, 23.627], [3.289, 5.492, 23.625], [3.289, 8.301, 23.677], [8.55, 0.194, 21.667], [1.541, 5.444, 21.668], [10.291, 0.239, 23.625], [10.409, 8.132, 18.399], [10.263, 9.493, 19.923], [8.539, 2.722, 21.865], [4.704, 3.487, 18.439], [10.368, 1.513, 19.942], [2.979, 9.078, 16.212], [1.538, 7.972, 21.866], [4.139, 1.118, 12.165], [3.132, 2.588, 17.361], [3.287, 6.862, 22.152], [6.786, 6.861, 22.153], [1.539, 9.446, 23.252], [6.64, 6.66, 20.015], [9.955, 4.38, 18.982], [2.479, 2.918, 13.048], [5.043, 0.198, 21.667], [10.29, 3.05, 23.674], [8.539, 9.445, 23.252], [6.787, 3.051, 23.676], [1.541, 2.722, 21.863], [1.541, 4.196, 23.252], [8.65, 0.188, 19.469], [3.291, 3.05, 23.676], [9.229, 7.766, 14.294], [5.064, 5.302, 19.44], [6.788, 1.612, 22.151], [9.062, 9.644, 17.784], [1.907, 3.637, 18.691], [8.542, 4.196, 23.252], [5.171, 0.037, 19.584], [1.858, 8.96, 18.687], [6.699, 2.593, 18.245], [10.29, 1.609, 22.15], [5.04, 5.447, 21.666], [3.363, 1.018, 19.92], [8.725, 9.067, 15.834], [2.413, 3.795, 15.962], [7.345, 4.849, 14.052], [7.483, 3.413, 12.345], [3.315, 10.402, 15.183], [10.464, 2.652, 18.068], [3.167, 5.201, 13.759], [8.526, 1.824, 18.159], [6.042, 0.292, 15.92], [5.708, 0.878, 17.83], [5.035, 6.555, 17.886], [0.09, 3.587, 13.984], [6.942, 2.756, 15.933], [1.563, 1.297, 17.775], [9.839, 2.684, 16.064], [7.806, 6.618, 13.303], [6.026, 4.056, 14.835], [6.971, 9.436, 19.597], [4.918, 9.884, 14.498], [3.273, 6.166, 19.923]]}, "structure_after_r2SCAN": {"cell_angstrom": [10.5, 10.5, 29.0], "elements": "O O O O O Si Si O Si Si Si Si O O O O O O Si O O O Si O Si Si O Si Si O O O O O O Si O O O O Si O O O O Si Si Si O O O Si Si Si O O O O O O O Si O O O Si O O Si Si O O Hf O O O Hf Hf O O O O Hf O O Hf O O Hf O Hf O O O Hf O O O O O Hf Hf O O O O O O O Hf O O O O O O O Hf Hf Hf Hf O O O O O Hf O O Hf Hf O O Hf Hf O O Hf Hf O Hf Hf O O Sc O O Sc Al Sc O O Sc O O Sc O O O Sc Al O O O", "tags": "00011101110100101100001110110011101000110001010010101100001001111000111112211211212111211122221112222112222221121112112221112222221211211211122111111111111111111111", "positions_angstrom": [[0.65, 7.372, 8.774], [7.923, 1.244, 9.002], [8.606, 9.774, 5.989], [5.116, 3.725, 13.377], [2.706, 9.484, 11.004], [8.156, 6.402, 10.027], [7.054, 9.508, 6.432], [7.382, 6.104, 11.411], [8.273, 2.792, 9.333], [5.252, 8.903, 13.358], [3.577, 5.791, 7.364], [2.603, 8.152, 11.969], [9.646, 9.429, 8.297], [1.666, 3.479, 5.437], [8.905, 7.827, 10.288], [0.365, 2.667, 7.536], [2.156, 0.592, 13.92], [2.501, 6.87, 11.0], [6.63, 6.561, 7.167], [2.725, 1.775, 7.059], [2.504, 6.864, 6.765], [7.392, 6.573, 8.612], [2.561, 1.455, 12.633], [1.46, 1.21, 11.481], [8.398, 2.328, 15.36], [6.426, 0.661, 8.74], [5.563, 0.678, 10.08], [10.192, 4.258, 10.64], [10.016, 9.482, 6.729], [9.395, 3.806, 5.665], [9.778, 2.832, 9.988], [9.394, 5.383, 9.815], [5.859, 9.761, 12.15], [0.58, 0.2, 6.546], [6.347, 7.913, 13.947], [1.262, 1.297, 7.549], [8.175, 3.65, 7.978], [7.003, 2.709, 5.738], [7.289, 3.467, 10.398], [3.74, 4.594, 11.257], [0.353, 3.848, 6.389], [1.536, 0.612, 8.977], [5.041, 6.431, 7.456], [6.656, 1.729, 12.403], [3.737, 4.37, 6.619], [3.236, 5.316, 15.376], [5.783, 1.675, 6.048], [3.136, 2.977, 6.054], [9.709, 4.276, 12.192], [4.432, 2.27, 5.32], [0.011, 8.537, 16.326], [7.929, 3.869, 6.391], [2.61, 5.394, 10.372], [1.506, 10.461, 10.453], [6.676, 9.743, 8.005], [6.801, 7.912, 6.262], [5.627, 1.62, 7.682], [6.175, 0.134, 5.606], [2.628, 6.732, 15.852], [0.434, 5.36, 7.006], [0.163, 8.031, 6.312], [10.131, 8.468, 9.48], [0.264, 9.451, 10.585], [7.992, 0.742, 15.442], [3.952, 8.107, 12.86], [0.928, 6.899, 7.218], [2.892, 5.455, 8.796], [7.207, 5.324, 6.28], [5.586, 0.797, 11.692], [3.659, 4.153, 12.807], [1.27, 4.529, 10.579], [4.514, 9.16, 18.606], [1.382, 0.47, 19.489], [1.436, 0.457, 21.625], [10.18, 8.562, 23.635], [8.347, 7.288, 18.072], [6.431, 8.243, 18.222], [3.183, 1.873, 22.108], [1.408, 8.107, 13.063], [6.633, 1.781, 19.997], [6.685, 0.503, 23.58], [0.163, 5.542, 14.625], [10.181, 7.122, 22.111], [4.779, 5.025, 15.794], [6.916, 4.604, 19.097], [8.424, 5.889, 19.501], [4.932, 8.236, 21.821], [1.262, 6.846, 17.993], [0.597, 7.418, 14.71], [6.657, 9.2, 16.5], [4.933, 9.71, 23.21], [8.444, 5.708, 21.625], [3.182, 0.504, 23.581], [8.429, 8.234, 21.823], [3.025, 7.982, 17.55], [3.904, 1.486, 16.023], [10.168, 6.978, 20.023], [6.679, 8.562, 23.638], [4.932, 2.988, 21.818], [6.684, 5.753, 23.58], [4.933, 4.459, 23.208], [1.266, 5.576, 19.464], [8.703, 2.741, 13.848], [10.185, 5.753, 23.585], [3.183, 5.754, 23.583], [3.183, 8.564, 23.636], [8.444, 0.456, 21.625], [1.435, 5.706, 21.626], [10.185, 0.502, 23.583], [10.307, 8.396, 18.36], [10.154, 9.759, 19.892], [8.433, 2.985, 21.823], [4.61, 3.738, 18.425], [10.266, 1.775, 19.914], [2.846, 9.306, 16.209], [1.432, 8.235, 21.824], [4.074, 1.268, 12.136], [3.059, 2.792, 17.371], [3.181, 7.124, 22.11], [6.68, 7.124, 22.111], [1.433, 9.709, 23.21], [6.544, 6.921, 19.989], [9.858, 4.648, 18.949], [2.416, 3.055, 13.036], [4.937, 0.461, 21.625], [10.185, 3.312, 23.632], [8.433, 9.708, 23.21], [6.681, 3.314, 23.634], [1.436, 2.985, 21.821], [1.435, 4.458, 23.21], [8.544, 0.444, 19.419], [3.185, 3.313, 23.634], [9.172, 7.952, 14.268], [4.971, 5.564, 19.395], [6.682, 1.875, 22.109], [8.939, 9.889, 17.758], [1.811, 3.887, 18.668], [8.436, 4.458, 23.21], [5.073, 0.309, 19.531], [1.753, 9.207, 18.67], [6.614, 2.86, 18.189], [10.184, 1.872, 22.108], [4.934, 5.709, 21.624], [3.259, 1.288, 19.876], [8.631, 9.266, 15.777], [2.414, 4.023, 15.989], [7.319, 5.052, 14.033], [7.41, 3.563, 12.314], [3.221, 10.601, 15.162], [10.374, 2.911, 18.039], [3.091, 5.351, 13.752], [8.434, 2.086, 18.139], [5.942, 0.513, 15.882], [5.614, 1.148, 17.79], [4.95, 6.813, 17.861], [0.017, 3.78, 13.959], [6.895, 3.007, 15.931], [1.446, 1.536, 17.751], [9.765, 2.904, 16.046], [7.771, 6.801, 13.25], [5.989, 4.299, 14.817], [6.859, 9.701, 19.571], [4.814, 10.041, 14.5], [3.172, 6.438, 19.884]]}, "run_times": ["melt and quench of 2 cells with the learned potential PET-MAD, 64 runs (164 atoms): 2,057 to 5,938 s each on 4 vCPUs (AMD EPYC, Intel Xeon).", "r²SCAN relaxation, 128 runs (164 atoms): 103 to 852 s each on 16 vCPUs (AMD EPYC, Intel Xeon).", "HSE06 single point, 4 runs (164 atoms): 403 to 654 s each on 16 vCPUs (AMD EPYC)."]}